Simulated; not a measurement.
{"series": "on bare Pt(111): MCl₅ dissociates at its bond to Cl", "what_changes": "the central atom M", "about": "These values are gathered from the members' own records, and the series may have further members that aren't given here. A pair of members is compared in the methods that have both. The methods disagree on it if two put it in opposite orders, each by more than any stated margin, and it's otherwise too close to tell if one is within that margin. Signs are counted likewise. A percentage is null where the mean size is within the margin. Agreement between methods doesn't show that they're right.", "quantities": [{"quantity": "the barrier from the lowest earlier minimum on the surface to the saddle, in eV", "methods_and_checks": ["Plane-wave PAW DFT on slabs in the DFT code, with no zero-point terms. A learned potential proposed the structures, r²SCAN+rVV10 converged them, and any other method is a single point on those. This sort of step missed our check against measurements. Against 10 barriers from the gas to the dissociation of H₂, CH₄ and NH₃ on elemental metals, derived from experiments, r²SCAN+rVV10 was off by 0.34 eV on average (55% of their mean size), and too low in 9. Of 24 differences over 0.3 eV between those cases, r²SCAN+rVV10 had the right sign in 24, and was off by 0.26 eV (35%) on average. Most of the references are for a rigid face, where ours relaxes. That of H₂ on Ru is on the way in from the gas, where ours is a later saddle. No precursor was checked. RPBE has no dispersion term, so can put a state that dispersion binds, as it does a large adsorbed molecule, far too high. The methods' agreement is therefore also counted without it."], "members": [{"member": "Mo", "note": "Its own record lists a doubt.", "r²SCAN+rVV10": 0.18, "rev-vdW-DF2": 0.16, "RPBE": 0.07}, {"member": "Ta", "note": "Its own record lists a doubt.", "r²SCAN+rVV10": 0.21, "rev-vdW-DF2": 0.2, "RPBE": 0.04}, {"member": "W", "note": "Its own record lists a doubt.", "r²SCAN+rVV10": 0.24, "rev-vdW-DF2": 0.09, "RPBE": 0.11}], "agreement": {"margin": 0.03, "all methods but RPBE": {"on_each_member's_sign": {"agree": 3, "disagree": 0}, "on_each_pair's_order": {"agree": 0, "disagree": 1, "too_close_to_tell": 2}}, "all methods": {"on_each_member's_sign": {"agree": 3, "disagree": 0}, "on_each_pair's_order": {"agree": 0, "disagree": 2, "too_close_to_tell": 1}}, "rev-vdW-DF2 against r²SCAN+rVV10": {"on_each_member's_sign": {"agree": 3, "disagree": 0}, "on_each_pair's_order": {"agree": 0, "disagree": 1, "too_close_to_tell": 2}, "mean_difference": -0.06, "mean_absolute_difference_as_percent_of_the_mean_size": 28.6, "mean_absolute_difference_in_changes_between_members_as_percent_of_their_mean_size": 233.3}, "RPBE against r²SCAN+rVV10": {"on_each_member's_sign": {"agree": 3, "disagree": 0}, "on_each_pair's_order": {"agree": 1, "disagree": 0, "too_close_to_tell": 2}, "mean_difference": -0.137, "mean_absolute_difference_as_percent_of_the_mean_size": 65.1, "mean_absolute_difference_in_changes_between_members_as_percent_of_their_mean_size": 100.0}}}, {"quantity": "the largest rise on the whole way from the reactants to the products, any desorption included, in eV", "methods_and_checks": ["Plane-wave PAW DFT on slabs in the DFT code, with no zero-point terms. A learned potential proposed the structures, r²SCAN+rVV10 converged them, and any other method is a single point on those. This sort of step missed our check against measurements. Against 10 barriers from the gas to the dissociation of H₂, CH₄ and NH₃ on elemental metals, derived from experiments, r²SCAN+rVV10 was off by 0.34 eV on average (55% of their mean size), and too low in 9. Of 24 differences over 0.3 eV between those cases, r²SCAN+rVV10 had the right sign in 24, and was off by 0.26 eV (35%) on average. Most of the references are for a rigid face, where ours relaxes. That of H₂ on Ru is on the way in from the gas, where ours is a later saddle. No precursor was checked. RPBE has no dispersion term, so can put a state that dispersion binds, as it does a large adsorbed molecule, far too high. The methods' agreement is therefore also counted without it."], "members": [{"member": "Mo", "note": "Its own record lists a doubt.", "r²SCAN+rVV10": 0.18, "rev-vdW-DF2": 0.16, "RPBE": 0.07}, {"member": "Ta", "note": "Its own record lists a doubt.", "r²SCAN+rVV10": 0.21, "rev-vdW-DF2": 0.2, "RPBE": 0.5}, {"member": "W", "note": "Its own record lists a doubt.", "r²SCAN+rVV10": 0.24, "rev-vdW-DF2": 0.09, "RPBE": 0.11}], "agreement": {"margin": 0.03, "all methods but RPBE": {"on_each_member's_sign": {"agree": 3, "disagree": 0}, "on_each_pair's_order": {"agree": 0, "disagree": 1, "too_close_to_tell": 2}}, "all methods": {"on_each_member's_sign": {"agree": 3, "disagree": 0}, "on_each_pair's_order": {"agree": 0, "disagree": 1, "too_close_to_tell": 2}}, "rev-vdW-DF2 against r²SCAN+rVV10": {"on_each_member's_sign": {"agree": 3, "disagree": 0}, "on_each_pair's_order": {"agree": 0, "disagree": 1, "too_close_to_tell": 2}, "mean_difference": -0.06, "mean_absolute_difference_as_percent_of_the_mean_size": 28.6, "mean_absolute_difference_in_changes_between_members_as_percent_of_their_mean_size": 233.3}, "RPBE against r²SCAN+rVV10": {"on_each_member's_sign": {"agree": 3, "disagree": 0}, "on_each_pair's_order": {"agree": 1, "disagree": 0, "too_close_to_tell": 2}, "mean_difference": 0.0167, "mean_absolute_difference_as_percent_of_the_mean_size": 84.1, "mean_absolute_difference_in_changes_between_members_as_percent_of_their_mean_size": 700.0}}}, {"quantity": "the saddle's energy from the gas, in eV", "methods_and_checks": ["Plane-wave PAW DFT on slabs in the DFT code, with no zero-point terms. A learned potential proposed the structures, r²SCAN+rVV10 converged them, and any other method is a single point on those. This sort of step missed our check against measurements. Against 10 barriers from the gas to the dissociation of H₂, CH₄ and NH₃ on elemental metals, derived from experiments, r²SCAN+rVV10 was off by 0.34 eV on average (55% of their mean size), and too low in 9. Of 24 differences over 0.3 eV between those cases, r²SCAN+rVV10 had the right sign in 24, and was off by 0.26 eV (35%) on average. Most of the references are for a rigid face, where ours relaxes. That of H₂ on Ru is on the way in from the gas, where ours is a later saddle. No precursor was checked. RPBE has no dispersion term, so can put a state that dispersion binds, as it does a large adsorbed molecule, far too high. The methods' agreement is therefore also counted without it."], "members": [{"member": "Mo", "note": "Its own record lists a doubt.", "r²SCAN+rVV10": -3.11, "rev-vdW-DF2": -2.36, "RPBE": -0.34}, {"member": "Ta", "note": "Its own record lists a doubt.", "r²SCAN+rVV10": -2.06, "rev-vdW-DF2": -1.52, "RPBE": 0.5}, {"member": "W", "note": "Its own record lists a doubt.", "r²SCAN+rVV10": -2.71, "rev-vdW-DF2": -2.24, "RPBE": 0.0}], "agreement": {"margin": 0.03, "all methods but RPBE": {"on_each_member's_sign": {"agree": 3, "disagree": 0}, "on_each_pair's_order": {"agree": 3, "disagree": 0}}, "all methods": {"on_each_member's_sign": {"agree": 1, "disagree": 1, "too_close_to_tell": 1}, "on_each_pair's_order": {"agree": 3, "disagree": 0}}, "rev-vdW-DF2 against r²SCAN+rVV10": {"on_each_member's_sign": {"agree": 3, "disagree": 0}, "on_each_pair's_order": {"agree": 3, "disagree": 0}, "mean_difference": 0.587, "mean_absolute_difference_as_percent_of_the_mean_size": 22.3, "mean_absolute_difference_in_changes_between_members_as_percent_of_their_mean_size": 26.7}, "RPBE against r²SCAN+rVV10": {"on_each_member's_sign": {"agree": 1, "disagree": 1, "too_close_to_tell": 1}, "on_each_pair's_order": {"agree": 3, "disagree": 0}, "mean_difference": 2.68, "mean_absolute_difference_as_percent_of_the_mean_size": 102.0, "mean_absolute_difference_in_changes_between_members_as_percent_of_their_mean_size": 20.0}}}, {"quantity": "the adsorption energy, in eV", "methods_and_checks": ["Plane-wave PAW DFT on slabs in the DFT code, with no zero-point terms. A learned potential proposed the structures, r²SCAN+rVV10 converged them, and any other method is a single point on those. This sort of step missed our check against measurements. Against 10 barriers from the gas to the dissociation of H₂, CH₄ and NH₃ on elemental metals, derived from experiments, r²SCAN+rVV10 was off by 0.34 eV on average (55% of their mean size), and too low in 9. Of 24 differences over 0.3 eV between those cases, r²SCAN+rVV10 had the right sign in 24, and was off by 0.26 eV (35%) on average. Most of the references are for a rigid face, where ours relaxes. That of H₂ on Ru is on the way in from the gas, where ours is a later saddle. No precursor was checked. RPBE has no dispersion term, so can put a state that dispersion binds, as it does a large adsorbed molecule, far too high. The methods' agreement is therefore also counted without it."], "members": [{"member": "Mo", "note": "Its own record lists a doubt.", "r²SCAN+rVV10": -3.28, "rev-vdW-DF2": -2.52, "RPBE": -0.42}, {"member": "Ta", "note": "Its own record lists a doubt.", "r²SCAN+rVV10": -2.26, "rev-vdW-DF2": -1.71, "RPBE": 0.46}, {"member": "W", "note": "Its own record lists a doubt.", "r²SCAN+rVV10": -2.95, "rev-vdW-DF2": -2.42, "RPBE": -0.17}], "agreement": {"margin": 0.03, "all methods but RPBE": {"on_each_member's_sign": {"agree": 3, "disagree": 0}, "on_each_pair's_order": {"agree": 3, "disagree": 0}}, "all methods": {"on_each_member's_sign": {"agree": 2, "disagree": 1}, "on_each_pair's_order": {"agree": 3, "disagree": 0}}, "rev-vdW-DF2 against r²SCAN+rVV10": {"on_each_member's_sign": {"agree": 3, "disagree": 0}, "on_each_pair's_order": {"agree": 3, "disagree": 0}, "mean_difference": 0.613, "mean_absolute_difference_as_percent_of_the_mean_size": 21.7, "mean_absolute_difference_in_changes_between_members_as_percent_of_their_mean_size": 22.5}, "RPBE against r²SCAN+rVV10": {"on_each_member's_sign": {"agree": 2, "disagree": 1}, "on_each_pair's_order": {"agree": 3, "disagree": 0}, "mean_difference": 2.79, "mean_absolute_difference_as_percent_of_the_mean_size": 98.5, "mean_absolute_difference_in_changes_between_members_as_percent_of_their_mean_size": 13.7}}}, {"quantity": "the reaction energy, in eV", "methods_and_checks": ["Plane-wave PAW DFT on slabs in the DFT code, with no zero-point terms. A learned potential proposed the structures, r²SCAN+rVV10 converged them, and any other method is a single point on those. This sort of step missed our check against measurements. Against 10 barriers from the gas to the dissociation of H₂, CH₄ and NH₃ on elemental metals, derived from experiments, r²SCAN+rVV10 was off by 0.34 eV on average (55% of their mean size), and too low in 9. Of 24 differences over 0.3 eV between those cases, r²SCAN+rVV10 had the right sign in 24, and was off by 0.26 eV (35%) on average. Most of the references are for a rigid face, where ours relaxes. That of H₂ on Ru is on the way in from the gas, where ours is a later saddle. No precursor was checked. RPBE has no dispersion term, so can put a state that dispersion binds, as it does a large adsorbed molecule, far too high. The methods' agreement is therefore also counted without it."], "members": [{"member": "Mo", "note": "Its own record lists a doubt.", "r²SCAN+rVV10": -3.42, "rev-vdW-DF2": -2.58, "RPBE": -0.41}, {"member": "Ta", "note": "Its own record lists a doubt.", "r²SCAN+rVV10": -2.62, "rev-vdW-DF2": -1.97, "RPBE": 0.08}, {"member": "W", "note": "Its own record lists a doubt.", "r²SCAN+rVV10": -3.44, "rev-vdW-DF2": -2.92, "RPBE": -0.78}], "agreement": {"margin": 0.03, "all methods but RPBE": {"on_each_member's_sign": {"agree": 3, "disagree": 0}, "on_each_pair's_order": {"agree": 2, "disagree": 0, "too_close_to_tell": 1}}, "all methods": {"on_each_member's_sign": {"agree": 2, "disagree": 1}, "on_each_pair's_order": {"agree": 2, "disagree": 0, "too_close_to_tell": 1}}, "rev-vdW-DF2 against r²SCAN+rVV10": {"on_each_member's_sign": {"agree": 3, "disagree": 0}, "on_each_pair's_order": {"agree": 2, "disagree": 0, "too_close_to_tell": 1}, "mean_difference": 0.67, "mean_absolute_difference_as_percent_of_the_mean_size": 21.2, "mean_absolute_difference_in_changes_between_members_as_percent_of_their_mean_size": 39.0}, "RPBE against r²SCAN+rVV10": {"on_each_member's_sign": {"agree": 2, "disagree": 1}, "on_each_pair's_order": {"agree": 2, "disagree": 0, "too_close_to_tell": 1}, "mean_difference": 2.79, "mean_absolute_difference_as_percent_of_the_mean_size": 88.3, "mean_absolute_difference_in_changes_between_members_as_percent_of_their_mean_size": 42.7}}}]}